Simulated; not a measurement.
{"formula": "Y2Pt5B", "space_group": "Cm", "property": "orbital make-up of the electronic states", "method": {"name": "r²SCAN, with Löwdin's projections of the states", "program": "our DFT code", "known_error": "In our tests on 61 crystals, our DFT code and VASP agreed within 0.05 eV on a centre and 1 point on a share nine times in ten, but another choice of orbitals often changes a share by 10 to 60% of itself, and typically moves a centre by 0.1 eV, or by 0.3 for an early metal's d and 0.7 for a metal's p."}, "notes": ["Our DFT code projects the states on free atoms' orbitals, made orthogonal by Löwdin's method, and our own script averages over energy, so counts and shares are approximate.", "A shell's centre is the mean energy of the middle 80% of its filled states, over all its element's atoms, and its marks are the means around their 10% and 90% points. Its count includes its share of the bonds, so a formally empty shell has one too.", "Energies are from the Fermi level, and states are counted down to −12 eV, or −17 for Y 4d and B 2p. A shell may have gaps between its marks, so its centre is a mean and needn't be a level. Weight in a distant band can pull a mark far out, and the centre too.", "Densities of states are of both spins, and are converged to about 5%, except beside narrow peaks and in dips. Those at the Fermi level are averaged over about 0.1 eV, so beside a steep edge they take in its tail.", "The rest of the states lies in shells that aren't named, such as most elements' outer s, or in no orbital, as between the atoms. Most metals' empty p shells aren't projected on, so their neighbours' counts and shares take in part of that weight.", "The d shell of Y is wide enough to take in part of the neighbours' states, so its weight in the filled states and at the Fermi level can be too high.", "These states are calculated without spin–orbit coupling, which would split Pt 5d."], "structure": {"cell": {"a": 10.088, "b": 5.734, "c": 5.752, "beta": 119.43}, "sites": [["Y", "2a", 0, 0, 0], ["Y", "2a", 0.4994, 0, 0.4663], ["Pt", "2a", 0.0281, 0, 0.5284], ["Pt", "4b", 0.2454, 0.2439, 0.9698], ["Pt", "4b", 0.2569, 0.2467, 0.4926], ["B", "2a", 0.7901, 0, 0.2557]], "relaxed_in": "r²SCAN", "starting_structure": "a calculated one from the Alexandria database"}, "values": {"filled_shells": {"Y 4d": {"electrons_per_atom": 1.9, "centre_eV": -3.72, "lower_mark_eV": -6.4, "upper_mark_eV": -1.0}, "Pt 5d": {"electrons_per_atom": 8.9, "centre_eV": -3.87, "lower_mark_eV": -5.9, "upper_mark_eV": -2.0}, "B 2p": {"electrons_per_atom": 2.6, "centre_eV": -5.22, "lower_mark_eV": -7.4, "upper_mark_eV": -1.3}}, "states_at_the_fermi_level_per_eV_per_atom": 0.21, "mean_states_per_eV_per_atom_in_ranges_from_the_fermi_level": {"−1.5 to 0 eV": 0.33, "−0.3 to 0 eV": 0.24, "0 to 0.3 eV": 0.22, "0 to 1.5 eV": 0.47}, "shares_at_the_fermi_level_percent": {"Pt 5d": 35, "Y 4d": 25, "B 2p": 10, "the rest": 30}, "states_at_the_fermi_level_per_eV_per_atom_of_its_element": {"Y 4d": 0.21, "Pt 5d": 0.12, "B 2p": 0.18}}, "ground_state": {"method": "r²SCAN", "program": "our DFT code", "energy_above_hull_meV_per_atom": 65, "magnetic_order": "none"}, "notes_on_the_results": {"notes": ["Within 1.5 eV of the Fermi level the density of states, per eV and atom and averaged over about 0.1 eV, is highest (0.81) at +1.40 eV. Within 1.5 eV of the Fermi level it is lowest (0.21) at +0.10 eV."]}, "run_times": {"this_property": ["Our DFT code, r²SCAN single point with density of states (8 atoms, 448 k-points, 2,925-point k-mesh for the density of states): 65 s on 16 vCPUs (AMD EPYC)."]}}